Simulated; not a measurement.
{"what": "the F 1s, C 1s and Si 2p XPS lines at a defect", "defect": "one of the stack's own C–C bonds", "passivant": "F", "place": "1.1 Å into the 4H-SiC from interface 1, the Si face, (0001), of 4H-SiC under SiO₂", "stack": "SiO₂ on the polar faces of 4H-SiC (model 4)", "series": ["XPS lines: the passivants of one bond (at C155–C169, one of the stack's own C–C bonds) in a stack of SiO₂ on the polar faces of 4H-SiC (model 4), by the passivant"], "model": "The clean cell has 280 atoms and is 11.1 × 11.1 Å in the plane. It repeats 15 Å of 4H-SiC and 11 Å of amorphous SiO₂, with no vacuum. In the plane the 4H-SiC has r²SCAN's lattice constant (a = 3.078 Å). The film is one small, fully bonded network of about 2.3 g/cm³, which stands in for the glass. Interface 1 has 11 Si–O bonds to the film, with one C adatom on a hollow between three Si (the H3 site) and one C atom on a Si site of the top plane. Interface 2 has six C–Si and three C–O bonds to the film. The cell is one of 48 networks that were annealed by switching bonds under a model of springs, with eight H atoms on chosen sorts of site. The learned potential PET-MAD relaxed the lowest, and r²SCAN chose among eight for a low energy, a clean gap, a small field in the channel and a usual density. The cell was aged until 47 anneals and pushes with PET-MAD proposed nothing that r²SCAN put 0.01 eV lower. r²SCAN then relaxed its atoms and its period. A real interface has many local structures, and this is only one.", "method": "XPS binding energies by ΔSCF in VASP 6.6.1, with plane waves to 420 eV and PAW potentials, in the screened hybrid HSE06, the meta-GGA r²SCAN and the GGA PBEsol, each self-consistent. A binding energy is the total energy with one core electron taken from one atom, less the ground state's, with the atoms held. The valence electrons relax about the hole. The hole is spherical and has no spin, and the other core electrons are frozen, so there are no multiplets, spin–orbit splittings, satellites or widths. The structures were relaxed beforehand in our DFT code's HSE06. The runs have the one k-point (¼, ¼, ¼). The electron leaves the cell, and the hole's periodic images are removed by this study's own solution of Komsa and Pasquarello's model, with the layers' calculated optical permittivities. That leaves a lone hole at its nearest interface, with the thick layer on each side going on for ever, and with any layer of under 8.5 Å between them as it is. No layer has free carriers. The defect has the lowest form that a search found near its site, from starts that were built by rule or proposed by learned potentials. It's named as it was built, and its bonds show what it became. Only a few of the added and near atoms have a hole. Most near ones were picked for a bond to an added atom or for the largest change of their potential in our DFT code, so they aren't typical. Each charge has the spin that a search for lower electronic states found in our DFT code, and keeps it with the hole. Of the charges that stayed at the defect, those given are up to three that HSE06 has lowest as the Fermi level crosses the gap of 4H-SiC, with the one at its top, and the neutral one of a bare O vacancy. None under −4 was tried, and those over +4 only for some impurities and added protons. The defect's own images are removed by that model too, with static permittivities, and its cell is lined up with the clean stack at the far atoms. The PAW files are C, F, H, O and Si_GW. VASP's warning from BRMIX comes once, as a charged cell's run starts from neutral atoms' densities, and is harmless there. Where mixing didn't settle, a run went on by direct minimisation, and any error from FEXCP is that first try's.", "known_errors": "Against measurements, this study's HSE06 values (r²SCAN's at metals) were off on average by 0.32 eV (28.4%) in 55 shifts of atoms at interfaces or defects (with the right sign in 50 of the 51 of 0.3 eV or more), 0.33 eV (12.1%) in 16 shifts between layers (with the right sign in 16 of the 16 of 0.3 eV or more) and 0.42 eV (42% of a typical shift of 1 eV) in 38 lines counted from another element's or from a metal's Fermi level. Our marks are 25% with nine right signs in ten for each of the first two groups, and 0.5 eV for the third. By those, the first misses. Without GeO₂'s values, whose miss led us to change Ge's PAW file, the first group was 0.29 eV (26.6%) off, and the first misses. 49 more measured values have no calculated one. A measured peak's assignment to a bonding is itself often inferred, and some were measured on another shell, as Ga's and Ge's 3d. Of the shifts in the first two groups, Si's 36 were 0.20 eV (10.8%) off. As a test of the frozen core, HSE06's shifts between gas molecules were set against all-electron ΔSCF in PySCF: F 1s was, on average over 9 shifts, 0.05 eV (3%) off, mostly too large; C 1s was, on average over 6 shifts, 0.09 eV (2%) off, mostly too large; Si 2p was, on average over 5 shifts, 0.26 eV (12%) too large. In r²SCAN, a cell of twice the area moved six shifts in three clean stacks by up to 0.04 eV (4% of a shift of 1 eV), and a 4 × 4 mesh of k-points by up to 0.01. A shift between two layers includes this model's interface dipole. Its error can only be judged from the band offsets, which have the functional's own error too. In our DFT code's HSE06 its barrier for holes from 4H-SiC into amorphous SiO₂, at its (0001) face, is 0.30 eV (11%) under the median of 4 laboratories' measurements, which span 1.1 eV. Over this study's defects the size checks average 0.02, 0.03 and 0.07 eV at charges 0, ±1 and ±2 (about 9, 3 and 6% of the initial-state changes), though far-reaching forms have none. At ±3 and ±4, where few have one, the correction for the defect's images averages 0.4 eV (25%). No higher charge has one, so those are the least sure. ", "notes": ["With the defect in charge +1, the passivant has left the defect's own atoms, and bonds to H183; the named bond is still whole, and another has broken; the stack's own bond C169–H183 has broken.", "With the defect in charge −1, the passivant has left the defect's own atoms, and bonds to Si205.", "No value is given where it wasn't run, as r²SCAN's hole had drawn electrons into an empty level. That is so in HSE06 for C169 in charge +1.", "No value is given where the hole pulls an empty level under the filled ones, and draws electrons into it, which sudden photoemission need not do. That is so in r²SCAN and PBEsol for C169 in charge +1."], "conventions": "A shift is positive where the binding energy is higher, and counts from a layer's mean line in the clean stack: C 1s and Si 2p from that of the 4H-SiC. A mean line is that of the layer's regular inner atoms, with their mean initial state and the mean screening of up to three of them. A shift's initial-state part is that of the core's Kohn–Sham level in the ground state, and its final-state part is the rest, which comes from how the hole is screened. Each binding energy is calculated as a difference from the same line in a gas, and put on an absolute scale by the measured F 1s at 694.23 eV in HF (as given in Huang, J. Chem. Theory Comput., 20, 7990, 2024), C 1s at 290.91 eV in CH₄ (as given in Huang, J. Chem. Theory Comput., 20, 7990, 2024) and Si 2p at 107.3 eV in SiH₄ (as given in Ozaki, arXiv:1607.05544, 2016). A shift uses no measured value. The valence edge of 4H-SiC is its bulk's, at the layer's middle in the clean stack, in each functional's own bands, and a crystal's includes spin–orbit coupling. Its distance from this cell's last filled level is our DFT code's, with r²SCAN's for PBEsol. A measurement from the Fermi level is higher by that level's height over the edge. An IAO charge is an atom's charge in our DFT code's intrinsic atomic orbitals, in HSE06, without the hole. Atoms keep their numbers in the clean stack. A depth counts from the plane that divides two layers, which an interface's own atoms can lie on either side of. Interface 1 is the Si face, (0001), of 4H-SiC under SiO₂. Interface 2 is the C face, (000-1), of 4H-SiC under SiO₂. Added atoms follow the last. A change is an atom's binding energy with the defect, less its own in the clean stack. Places in Å count from the defect's centre, with z across the layers.", "mean_lines_of_the_clean_stack": [{"line": "Si 2p", "layer": "4H-SiC", "inner_atoms": 60, "of_which_a_hole_counts_in_the_mean": 1, "shift_eV": "the zero", "Si 2p binding energy from the valence edge of 4H-SiC, eV": {"HSE06": 99.23, "r²SCAN": 99.58, "PBEsol": 99.79}, "standard_deviation_of_their_initial_state_shifts_in_PBEsol_eV": 0.1, "slope_of_the_layer's_initial_state_shifts_along_z_in_PBEsol_eV_per_nm": -0.07, "part of the line that is screening by the other layers, in the continuum model, eV": 0.04}, {"line": "C 1s", "layer": "4H-SiC", "inner_atoms": 60, "of_which_a_hole_counts_in_the_mean": 1, "shift_eV": "the zero", "C 1s binding energy from the valence edge of 4H-SiC, eV": {"HSE06": 281.5, "r²SCAN": 281.8, "PBEsol": 282.25}, "standard_deviation_of_their_initial_state_shifts_in_PBEsol_eV": 0.08, "slope_of_the_layer's_initial_state_shifts_along_z_in_PBEsol_eV_per_nm": -0.07, "part of the line that is screening by the other layers, in the continuum model, eV": 0.04}, {"line": "Si 2p", "layer": "amorphous SiO₂", "inner_atoms": 14, "of_which_a_hole_counts_in_the_mean": 3, "shift_eV": {"HSE06": 2.81, "r²SCAN": 2.87, "PBEsol": 2.66}, "Si 2p binding energy from the valence edge of 4H-SiC, eV": {"HSE06": 102.04, "r²SCAN": 102.45, "PBEsol": 102.45}, "standard_deviation_of_their_initial_state_shifts_in_PBEsol_eV": 0.2, "slope_of_the_layer's_initial_state_shifts_along_z_in_PBEsol_eV_per_nm": 0.05, "part of the line that is screening by the other layers, in the continuum model, eV": -0.17}], "the_same_atoms_in_the_clean_stack": [{"atom": "C169", "place": "0.9 Å into the 4H-SiC from interface 1", "bonds_angstrom": {"H183": 1.092, "C152": 1.638, "C153": 1.638, "C155": 1.641}, "iao_charge": -0.1, "C 1s shift, eV": {"HSE06": 2.77, "r²SCAN": 2.78, "PBEsol": 2.57}, "parts_of_PBEsol's_shift_eV": {"initial_state": 2.16, "final_state": 0.41}}, {"atom": "C155", "place": "1.3 Å into the 4H-SiC from interface 1", "bonds_angstrom": {"C169": 1.641, "Si173": 1.91, "Si140": 1.923, "Si172": 1.94}, "iao_charge": -0.79, "C 1s shift, eV": {"HSE06": 0.75, "r²SCAN": 0.73, "PBEsol": 0.7}, "parts_of_PBEsol's_shift_eV": {"initial_state": 0.6, "final_state": 0.1}}, {"atom": "Si205", "place": "2.4 Å into the amorphous SiO₂ from interface 1", "bonds_angstrom": {"O241": 1.611, "O249": 1.618, "O268": 1.628, "O255": 1.641}, "iao_charge": 1.83, "Si 2p shift, eV": {"HSE06": 2.72, "r²SCAN": 2.78, "PBEsol": 2.55}, "parts_of_PBEsol's_shift_eV": {"initial_state": 1.22, "final_state": 1.33}}], "with_the_defect": [{"charge": "+1", "net_spin_moment_mu_B": 0, "Fermi levels at which our DFT code's HSE06 has it lowest of the charges that stayed at the defect, in eV over the valence edge of 4H-SiC where that layer comes nearest, in a gap of 3.13 eV": [0.0, 1.17], "place": "0.2 Å into the 4H-SiC from interface 1", "new_bonds_angstrom": {"H183–F281": 0.94}, "broken_bonds_angstrom": {"C169–H183": 3.19}, "atoms_with_a_hole": [{"atom": "F281", "which": "added", "place": "1.7 Å into the amorphous SiO₂ from interface 1", "bonds_angstrom": {"H183": 0.939}, "iao_charge": -0.51, "F 1s binding energy from the valence edge of 4H-SiC, eV": {"HSE06": 684.77, "r²SCAN": 685.28, "PBEsol": 685.28}}, {"atom": "C169", "which": "1.0 Å from the defect's centre", "place": "1.2 Å into the 4H-SiC from interface 1", "bonds_angstrom": {"C153": 1.518, "C155": 1.524, "C152": 1.526}, "bond_angles_degrees": [119, 119, 120], "iao_charge": 0.26}, {"atom": "C155", "which": "1.6 Å from the defect's centre", "place": "1.3 Å into the 4H-SiC from interface 1", "bonds_angstrom": {"C169": 1.524, "Si173": 1.956, "Si172": 1.983, "Si140": 2.009}, "iao_charge": -0.75, "C 1s shift, eV": {"HSE06": 1.77, "r²SCAN": 1.71, "PBEsol": 1.56}, "parts_of_PBEsol's_shift_eV": {"initial_state": 1.6, "final_state": -0.04}, "change_eV": {"HSE06": 1.02, "r²SCAN": 0.98, "PBEsol": 0.86}, "parts_of_PBEsol's_change_eV": {"initial_state": 1.0, "final_state": -0.14}}, {"atom": "Si205", "which": "4.2 Å from the defect's centre", "place": "2.5 Å into the amorphous SiO₂ from interface 1", "bonds_angstrom": {"O249": 1.61, "O268": 1.625, "O241": 1.626, "O255": 1.641}, "iao_charge": 1.84, "Si 2p shift, eV": {"HSE06": 3.0, "r²SCAN": 3.06, "PBEsol": 2.81}, "parts_of_PBEsol's_shift_eV": {"initial_state": 1.5, "final_state": 1.31}, "change_eV": {"HSE06": 0.29, "r²SCAN": 0.28, "PBEsol": 0.26}, "parts_of_PBEsol's_change_eV": {"initial_state": 0.28, "final_state": -0.02}}], "near_atoms_angstrom": {"C169": [-0.4, 0.11, -0.93], "C155": [1.06, 0.53, -1.04], "C152": [-0.77, -1.37, -1.05], "F281": [-0.66, -0.64, 1.97], "C153": [-1.49, 1.15, -1.09], "H183": [-0.38, -1.52, 1.82], "Si172": [2.55, -0.62, -0.41], "Si173": [1.63, 2.33, -0.54], "O234": [2.73, -0.52, 1.21], "O233": [1.48, 2.44, 1.08], "O246": [0.47, -2.86, 1.18], "Si170": [-1.22, 3.0, -0.55], "Si140": [1.29, 0.6, -3.03], "Si137": [-0.82, -1.58, -3.05], "O225": [-3.3, 0.53, 1.16], "O280": [1.48, 0.53, 3.22], "O264": [-2.75, -2.07, 1.05], "C124": [-0.39, 0.11, -3.69], "Si138": [-1.65, 1.33, -3.06], "O249": [-0.96, 1.68, 3.51], "Si205": [-1.28, 3.02, 2.69], "Si190": [0.33, 1.0, 4.25]}, "PBEsol's initial-state changes of the near atoms' lines, with no hole, eV": {"C169 1s": 1.99, "C155 1s": 1.0, "C152 1s": 1.05, "C153 1s": 0.98, "Si172 2p": 0.59, "Si173 2p": 0.58, "O234 1s": 0.43, "O233 1s": 0.39, "O246 1s": 0.93, "Si170 2p": 0.57, "Si140 2p": 0.81, "Si137 2p": 0.81, "O225 1s": 0.34, "O280 1s": 0.14, "O264 1s": 0.41, "C124 1s": 0.57, "Si138 2p": 0.8, "O249 1s": 0.15, "Si190 2p": 0.17}}, {"charge": "−1", "net_spin_moment_mu_B": 0, "Fermi levels at which our DFT code's HSE06 has it lowest of the charges that stayed at the defect, in eV over the valence edge of 4H-SiC where that layer comes nearest, in a gap of 3.13 eV": [1.18, 3.13], "place": "0.2 Å into the 4H-SiC from interface 1", "new_bonds_angstrom": {"Si205–F281": 1.64}, "atoms_with_a_hole": [{"atom": "F281", "which": "added", "place": "1.7 Å into the amorphous SiO₂ from interface 1", "bonds_angstrom": {"Si205": 1.637}, "iao_charge": -0.57, "F 1s binding energy from the valence edge of 4H-SiC, eV": {"HSE06": 682.66, "r²SCAN": 683.22, "PBEsol": 683.44}}, {"atom": "C169", "which": "0.9 Å from the defect's centre", "place": "0.9 Å into the 4H-SiC from interface 1", "bonds_angstrom": {"H183": 1.085, "C155": 1.639, "C152": 1.64, "C153": 1.646}, "iao_charge": -0.1, "C 1s shift, eV": {"HSE06": 2.16, "r²SCAN": 2.17, "PBEsol": 2.01}, "parts_of_PBEsol's_shift_eV": {"initial_state": 1.6, "final_state": 0.41}, "change_eV": {"HSE06": -0.61, "r²SCAN": -0.61, "PBEsol": -0.57}, "parts_of_PBEsol's_change_eV": {"initial_state": -0.56, "final_state": -0.01}}, {"atom": "C155", "which": "1.7 Å from the defect's centre", "place": "1.3 Å into the 4H-SiC from interface 1", "bonds_angstrom": {"C169": 1.639, "Si140": 1.902, "Si173": 1.905, "Si172": 1.935}, "iao_charge": -0.8, "C 1s shift, eV": {"HSE06": 0.3, "r²SCAN": 0.28, "PBEsol": 0.28}, "parts_of_PBEsol's_shift_eV": {"initial_state": 0.16, "final_state": 0.12}, "change_eV": {"HSE06": -0.46, "r²SCAN": -0.45, "PBEsol": -0.42}, "parts_of_PBEsol's_change_eV": {"initial_state": -0.44, "final_state": 0.02}}, {"atom": "Si205", "which": "bonded to the added F", "place": "2.4 Å into the amorphous SiO₂ from interface 1", "bonds_angstrom": {"F281": 1.637, "O268": 1.683, "O255": 1.695, "O249": 1.719, "O241": 1.741}, "iao_charge": 1.81, "Si 2p shift, eV": {"HSE06": 1.66, "r²SCAN": 1.75, "PBEsol": 1.55}, "parts_of_PBEsol's_shift_eV": {"initial_state": 0.26, "final_state": 1.29}, "change_eV": {"HSE06": -1.06, "r²SCAN": -1.03, "PBEsol": -1.0}, "parts_of_PBEsol's_change_eV": {"initial_state": -0.96, "final_state": -0.04}}], "near_atoms_angstrom": {"H183": [-0.26, -0.51, 0.37], "C169": [-0.26, -0.52, -0.72], "C155": [1.26, -0.09, -1.15], "C153": [-1.41, 0.59, -1.13], "F281": [-1.0, 0.61, 1.86], "C152": [-0.64, -2.05, -1.14], "Si173": [1.77, 1.67, -0.64], "O233": [1.67, 1.74, 0.97], "Si172": [2.67, -1.21, -0.44], "O241": [-1.26, 2.76, 0.99], "O234": [2.79, -1.11, 1.19], "Si140": [1.42, -0.04, -3.04], "Si138": [-1.52, 0.71, -3.04], "O280": [1.41, -0.1, 3.19], "Si205": [-1.16, 2.07, 2.59], "O225": [-3.35, -0.07, 1.1], "Si137": [-0.68, -2.21, -3.05], "O255": [0.28, 2.9, 2.92], "O249": [-0.92, 1.25, 4.08], "Si190": [0.42, 0.43, 4.38], "O268": [-2.68, 2.68, 2.96]}, "PBEsol's initial-state changes of the near atoms' lines, with no hole, eV": {"C169 1s": -0.56, "C155 1s": -0.44, "C153 1s": -0.25, "C152 1s": -0.34, "Si173 2p": -0.51, "O233 1s": -0.64, "Si172 2p": -0.24, "O241 1s": -1.5, "O234 1s": -0.31, "Si140 2p": -0.32, "Si138 2p": -0.23, "O280 1s": -0.65, "Si205 2p": -0.96, "O225 1s": -0.49, "Si137 2p": -0.27, "O255 1s": -1.28, "O249 1s": -1.92, "Si190 2p": -1.06, "O268 1s": -1.22}}], "agreement_of_the_functionals_on_the_changes": {"margin": 0.1, "all methods": {"on_each_atom's_sign": {"agree": 5, "disagree": 0}, "on_each_pair's_order": {"agree": 10, "disagree": 0}}, "r²SCAN against HSE06": {"on_each_atom's_sign": {"agree": 5, "disagree": 0}, "on_each_pair's_order": {"agree": 10, "disagree": 0}, "mean_difference": -0.002, "mean_absolute_difference_as_percent_of_the_mean_size": 2.6, "mean_absolute_difference_in_changes_between_atoms_as_percent_of_their_mean_size": 3.2}, "PBEsol against HSE06": {"on_each_atom's_sign": {"agree": 5, "disagree": 0}, "on_each_pair's_order": {"agree": 10, "disagree": 0}, "mean_difference": -0.01, "mean_absolute_difference_as_percent_of_the_mean_size": 9.6, "mean_absolute_difference_in_changes_between_atoms_as_percent_of_their_mean_size": 10.1}}, "median minutes for one hole on 32 CPUs, with each functional starting from the last one's orbitals": {"PBEsol": 3.3, "r²SCAN": 4.0, "HSE06": 18.1}, "run_times": ["single points of the ground state in VASP, in PBEsol, then r²SCAN, then HSE06, 3 runs (280 to 281 atoms): 1,542 to 2,109 s each on 32 vCPUs (AMD EPYC).", "single points with a core hole in VASP, in PBEsol, then r²SCAN, then HSE06, 15 runs (280 to 281 atoms): 983 to 2,398 s each on 32 vCPUs (AMD EPYC, Intel Xeon).", "single points with a core hole in VASP, in PBEsol, then r²SCAN (281 atoms): 1,025 s on 32 vCPUs (AMD EPYC)."]}